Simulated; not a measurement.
{"formula": "ScNiRuSn", "space_group": "F-43m", "property": "Bader charges", "method": {"name": "r²SCAN, with Bader's analysis of the density", "program": "our DFT code", "known_error": "In our tests on over 100 crystals, our DFT code's and VASP's mean charges of an element differed by 0.01 e in the median, and by about 0.3 e at most, in perchlorates, where our DFT code's match a calculation with all the electrons."}, "notes": ["A Bader charge is not an oxidation state: in a salt it's usually smaller, and in an alloy it also counts how the atoms share the space.", "Our own script averages the atoms' charges, and gives any maximum of the density on a bond between two like atoms of a non-metal or metalloid to those atoms.", "Electrons between the atoms, as in an electride, count as an atom's unless the density has a maximum there.", "The values leave out spin–orbit coupling.", "The remaining notes are on the crystal's structure and ground state.", "r²SCAN can give a metal moments that are too large, or that the real one lacks, and can choose the wrong order."], "structure": {"cell": {"a": 6.323}, "sites": [["Sc", "4a", 0, 0, 0], ["Ni", "4c", 0.25, 0.25, 0.25], ["Ru", "4d", 0.75, 0.75, 0.75], ["Sn", "4b", 0.5, 0.5, 0.5]], "relaxed_in": "r²SCAN", "starting_structure": "a calculated one from the Open Quantum Materials Database"}, "values": {"mean_charges_e": {"Sc": 1.51, "Ni": -0.49, "Ru": -1.15, "Sn": 0.12}, "mean_basin_volumes_Å3": {"Sc": 10.0, "Ni": 14.8, "Ru": 20.2, "Sn": 18.2}}, "ground_state": {"method": "r²SCAN", "program": "our DFT code", "energy_above_hull_meV_per_atom": 47, "magnetic_order": "ferromagnetic"}, "run_times": {"this_property": ["Our DFT code, r²SCAN single point with Bader charges (4 atoms, 15×15×15 k-mesh, spin-polarised): 72 s on 4 vCPUs (AMD EPYC)."]}}